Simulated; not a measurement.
{"formula": "YTeO3(NO3)", "space_group": "Cmce", "property": "large polarons", "method": {"name": "r²SCAN+rVV10, by Fröhlich's model and Feynman's solution of it, from the band masses, the Born charges and the vibrations at Γ, with the response to a field in r²SCAN", "program": "dft", "known_error": "In our tests on six simple semiconductors and halides, the electrons' coupling lay within 20% of the value that follows from measurements in five (listed by Devreese, arXiv:cond-mat/0004497) and was half of it in CuCl (whose measured phonon we took from memory), and holes, edges of d or f bands and compounds of Pb, Bi or Po weren't tested."}, "notes": ["Spin–orbit coupling is left out. Where an edge is made of the levels of Te, other than s levels, it can change that carrier's mass severalfold, and the other values change with the mass.", "Masses are in electron masses, at the polar phonons' energy from each band edge, and α is the Fröhlich coupling. The model leaves out short-range forces, which can trap a carrier whatever its α.", "Here k is in the reciprocal vectors of the cell that is given.", "The remaining notes are on the crystal's structure and ground state.", "The gap in r²SCAN+rVV10 is typically 20 to 30% too narrow, by our tests."], "caution": "Some of these results are doubtful; see the notes after them.", "structure": {"cell": {"a": 7.671, "b": 15.312, "c": 8.726}, "sites": [["Y", "8f", 0, 0.227, 0.0066], ["N", "8f", 0, 0.1015, 0.2616], ["Te", "8e", 0.25, 0.3952, 0.25], ["O", "8f", 0, 0.053, 0.3714], ["O", "8f", 0, 0.0761, 0.1249], ["O", "8f", 0, 0.1335, 0.8044], ["O", "8f", 0, 0.1859, 0.2783], ["O", "16g", 0.219, 0.1817, 0.5819]], "relaxed_in": "r²SCAN+rVV10", "starting_structure": "a calculated one from the Open Quantum Materials Database"}, "values": {"electron_frohlich_coupling": 7.84, "electron_polaron_binding_meV": null, "electron_polaron_mass_m_e": null, "hole_frohlich_coupling": 5.55, "hole_polaron_binding_meV": null, "hole_polaron_mass_m_e": null, "mean_longitudinal_polar_phonon_meV": 57}, "ground_state": {"method": "r²SCAN+rVV10", "program": "dft", "energy_above_hull_meV_per_atom": 20, "magnetic_order": "none"}, "notes_on_the_results": {"notes": ["ε∞ is 3.30 and ε₀ is 9.46, and 1/ε∞ − 1/ε₀, as a mean over directions, is 0.190. The longitudinal polar modes that screen most lie between 23 and 94 meV. One mean stands for them only roughly.", "Electrons, at the zone-boundary point k = (0, 1, 0): the conductivity mass is 9.2, and α uses ⟨√m⟩² = 6.5. Summed over the polar modes, α is 7.84, and with a mean phonon of 57 meV the length √(ħ/2mω) is 3.2 Å. The polaron is bound by 541 meV, and its mass is 330. With the band's anisotropy, the coupling adds to the polaron's mass, to first order, as α = 8.98 would in a round band. The polaron's binding and mass count as no value, since so strongly coupled a carrier may well trap itself and hop, which a large polaron's model doesn't describe. The conductivity mass and the polaron's mass are unsure, since they depend on how the band is interpolated and averaged between the calculated directions.", "Holes, at the zone-boundary point k = (0, 1, 0): the conductivity mass is 3.6, and α uses ⟨√m⟩² = 3.3. Summed over the polar modes, α is 5.55, and with a mean phonon of 57 meV the length √(ħ/2mω) is 4.5 Å. The polaron is bound by 349 meV, and its mass is 20. The polaron's binding and mass count as no value, since so strongly coupled a carrier may well trap itself and hop, which a large polaron's model doesn't describe.", "Each band within 0.12 eV of an edge is calculated out to 0.4 Å⁻¹ from it, and interpolated smoothly between the calculated directions. The conductivity mass is from the carriers' mean squared speed in those bands, by Boltzmann's weights. Their kT is set to two fifths of the phonons' energy, so that a parabolic band's current would be carried at that energy.", "For the coupling and the range of masses, a band is taken as a parabola in each direction, which understates α and the polaron's mass where it flattens further out. Where it doesn't reach the phonons' energy, the parabola is fitted where it comes nearest to that, and is rough. In the coupling, a split-off band counts by its Boltzmann factor at 300 K, or is left out if it's over 0.04 eV away and flat in some direction. A polaron's mass is the conductivity mass times the factor that Feynman's whole solution gives for the ellipsoid that best fits its band."]}, "run_times": {"this_property": ["r²SCAN+rVV10 finite-difference Γ-point phonons with their ground state (36 atoms, 3×3×3 k-mesh): 5.8 min on 16 vCPUs (Intel Xeon).", "r²SCAN DFPT permittivity and Born charges with their ground state (36 atoms, 3×3×3 k-mesh, further k-points of its own for the field's response): 38 s on 16 vCPUs (AMD EPYC).", "r²SCAN+rVV10 single point with band energies (36 atoms, 3×3×3 k-mesh, bands at 56 k-points): 16 s on 16 vCPUs (AMD EPYC).", "Together these used 1.8 vCPU-hours."]}}